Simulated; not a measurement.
{"formula": "Ba3Pt2Sb3", "space_group": "Cmcm", "property": "Mössbauer parameters", "of": {"nucleus": "121Sb"}, "method": {"name": "r²SCAN+rVV10", "program": "dft", "known_error": "In our tests its isomer shifts missed 16 measured ones by 0.5 mm/s on average, and its quadrupole couplings missed 83 measured ones of various elements, three of them Sb's, by 10% in the median."}, "notes": ["The parameters are for atoms at rest. Velocities are for the γ ray of 37.13 keV. The coupling is eQVzz, for the ground level's tabulated quadrupole moment Q of −543 mb (Stone, IAEA, INDC(NDS)-0833, 2021). A site's number counts its element's sites in the structure's order.", "The isomer shift is against InSb, from the density at the nucleus by a straight line that is fitted to the measured shifts of 16 sites. In our tests that line put InSb itself at +0.47 mm/s, and not at zero. How well it ranks similar crystals hasn't been tested.", "Spin–orbit coupling is left out, which can move the gradients at and beside Pt and Sb. In our tests it moved some heavy elements' by next to nothing, and Bi's in Bi₂Se₃ by over half.", "Where the asymmetry is near 1, the signs and Vzz's axis say little."], "caution": "The crystal's structure or ground state is in some doubt; see the notes after the results.", "values": {"sites": {"Sb1": {"isomer_shift_mm_per_s": 1.04, "quadrupole_coupling_mm_per_s": -7.13, "Vzz_1e21_V_per_m2": 16.3, "asymmetry": 0.78, "Vzz_axis": "along c"}, "Sb2": {"isomer_shift_mm_per_s": 0.59, "quadrupole_coupling_mm_per_s": 7.94, "Vzz_1e21_V_per_m2": -18.1, "asymmetry": 0.81, "Vzz_axis": "at 62° to its shortest bond (to Pt)"}}, "mean_isomer_shift_mm_per_s": 0.74}, "structure": {"cell": {"a": 4.691, "b": 12.518, "c": 16.338}, "sites": [["Ba", "4c", 0, 0.1382, 0.25], ["Ba", "8f", 0, 0.4288, 0.1041], ["Pt", "8f", 0, 0.2772, 0.6009], ["Sb", "4c", 0, 0.835, 0.25], ["Sb", "8f", 0, 0.1566, 0.0399]], "relaxed_in": "r²SCAN+rVV10", "starting_structure": "a calculated one from the Alexandria database"}, "ground_state": {"method": "r²SCAN+rVV10", "program": "dft", "energy_above_hull_meV_per_atom": 61, "magnetic_order": "none"}, "notes_on_the_results": {"notes": ["By Löwdin's projections, Sb1's valence shell holds 1.51 s and 3.72 p electrons, of which the p orbital along the axis of Vzz holds 1.15 electrons, and the two across it 1.29 each on average; Sb2's valence shell holds 1.56 s and 3.48 p electrons, of which the p orbital along the axis of Vzz holds 1.26 electrons, and the two across it 1.11 each on average. These counts move charge from anions to cations, so they compare only between sites with like neighbours, and to about 0.03 electron. In our tests an imbalance of under 0.2 electron followed the gradient poorly. In a few test crystals an s electron was worth about −19 mm/s of shift, and a p electron +1.", "The remaining notes are on the crystal's structure and ground state.", "Another structure of this formula, one from Alexandria in space group Cmcm too but with its atoms arranged differently, lies 34 meV per atom below the crystal."]}, "run_times": {"this_property": ["r²SCAN+rVV10 single point with electric field gradients, 2 runs (16 atoms): 16 s (192 k-points) and 67 s (450 k-points) on 16 vCPUs.", "r²SCAN+rVV10 single point (16 atoms, 192 k-points): 47 s on 16 vCPUs (Intel Xeon).", "Together these used 35 vCPU-minutes."]}}